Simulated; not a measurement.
{"formula": "ScZr2Co9", "space_group": "R-3m", "property": "electric field gradients and quadrupole couplings", "method": {"name": "r²SCAN", "program": "dft", "known_error": "In our tests on 74 crystals, none a known magnet or with a U, 83 quadrupole couplings lay typically 10% from the measured ones, but small ones can be far off, and in four salts with nearly degenerate d orbitals Fe's Mössbauer splittings were mostly 1.6 to 3 times too large."}, "notes": ["The gradients are for atoms at rest. Vzz is the tensor's principal value of largest size. A coupling is the size of eQVzz/h, for the isotope's tabulated quadrupole moment Q (Stone, IAEA, INDC(NDS)-0833, 2021). A site's number counts its element's sites in the structure's order.", "The gradients are those of the magnetic state, whose order, uneven filling of the orbitals or slight distortion can give a site a gradient or an asymmetry that the structure's symmetry forbids. Where it makes a site's atoms differ, the largest is given. An NQR line leaves out the hyperfine field of that order, which would split it.", "The remaining notes are on the crystal's structure and ground state.", "r²SCAN puts the magnetic metals Cr, Fe and Co too low in energy beside many of their compounds, so one that has been made can seem unstable, most of all where that element is among its competing phases.", "r²SCAN can give a metal moments that are too large, or that the real one lacks, and can choose the wrong order."], "caution": "Some of these results are doubtful; see the notes after them.", "structure": {"cell": {"a": 4.839, "c": 23.715}, "sites": [["Sc", "3a", 0, 0, 0], ["Zr", "6c", 0, 0, 0.1399], ["Co", "3b", 0, 0, 0.5], ["Co", "6c", 0, 0, 0.3314], ["Co", "18h", 0.1679, 0.8321, 0.2502]], "relaxed_in": "r²SCAN", "starting_structure": "a calculated one from the Alexandria database"}, "values": {"sites": {"Sc": {"Vzz_1e21_V_per_m2": 3.02, "asymmetry": 0.0, "Vzz_axis": "along c", "isotope": "45Sc", "quadrupole_coupling_size_MHz": 16.1, "highest_NQR_line_MHz": 3.45}, "Zr": {"Vzz_1e21_V_per_m2": 2.52, "asymmetry": 0.0, "isotope": "91Zr", "quadrupole_coupling_size_MHz": 10.7, "highest_NQR_line_MHz": 3.22}, "Co1": {"Vzz_1e21_V_per_m2": -6.38, "asymmetry": 0.0, "isotope": "59Co", "quadrupole_coupling_size_MHz": 64.8, "highest_NQR_line_MHz": 13.9}, "Co2": {"Vzz_1e21_V_per_m2": -5.36, "asymmetry": 0.0, "isotope": "59Co", "quadrupole_coupling_size_MHz": 54.5, "highest_NQR_line_MHz": 11.7}, "Co3": {"Vzz_1e21_V_per_m2": -5.57, "asymmetry": 0.55, "isotope": "59Co", "quadrupole_coupling_size_MHz": 56.5, "highest_NQR_line_MHz": 11.7}}}, "ground_state": {"method": "r²SCAN", "program": "dft", "energy_above_hull_meV_per_atom": 54, "magnetic_order": "ferromagnetic"}, "notes_on_the_results": {"notes": ["At Zr, Co1, Co2 and Co3, a coarser mesh of k-points may change the gradient by up to a quarter, or by 0.04 × 10²¹ V/m² where it is small."]}, "run_times": {"this_property": ["r²SCAN single point with electric field gradients, 2 runs (12 atoms, spin-polarised): 32 s (500 k-points) and 68 s (1,323 k-points) on 16 vCPUs (AMD EPYC)."]}}